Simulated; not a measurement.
{"formula": "CaGa2VO6", "space_group": "C2/c", "property": "orbital make-up of the electronic states", "method": {"name": "r²SCAN+U (U = 1 eV on V), with Löwdin's projections of the states", "program": "our DFT code", "known_error": "In our tests on eleven compounds of Cr to Ni, VASP's U, which acts on other orbitals than our DFT code's, gave the d states 1 to 9 points more of the valence edge, in one made the lowest empty state another band's, and moved the d states' centre up by up to 0.4 eV and the anion's p down by up to 0.6 in the five where those were compared, while another choice of orbitals often changes a share by 10 to 60% of itself."}, "notes": ["Our DFT code projects the states on free atoms' orbitals, made orthogonal by Löwdin's method, and our own script averages over energy, so counts and shares are approximate.", "A shell's centre is the mean energy of the middle 80% of its filled states, over all its element's atoms, and its marks are the means around their 10% and 90% points. Its count includes its share of the bonds, so a formally empty shell has one too.", "What a shell has below the lowest energy that is counted, as in the 2s bands of N, O and F, is left out, so its count can be short.", "Energies are from the valence-band top, and states are counted down to −12 eV, or −17 for Ga 4s. A shell may have gaps between its marks, so its centre is a mean and needn't be a level. Weight in a distant band can pull a mark far out, and the centre too.", "The U lowers the filled states of the shell that it acts on and raises the empty ones, so these figures depend on its size.", "The shares of the highest filled and the lowest empty state are means over any states that are degenerate with them. Those within 0.3 eV can differ, since a flatter band nearby can outweigh that state.", "The rest of the states lies in shells that aren't named, such as most elements' outer s, or in no orbital, as between the atoms. Most metals' empty p shells aren't projected on, so their neighbours' counts and shares take in part of that weight.", "The empty d shell of Ca is projected on for the shares, and not for the counts.", "The d shell of Ca is wide enough to take in part of the neighbours' states, so its weight in the filled states can be too high.", "The remaining notes are on the crystal's structure and ground state.", "r²SCAN+U can choose the wrong magnetic order, or give one to a crystal that really has none.", "A U can give moments to a compound with one d electron that really has none, as it does the metal SrVO₃, and VO₂, whose ions really pair."], "caution": "The crystal's structure or ground state is in some doubt; see the notes after the results.", "values": {"filled_shells": {"Ga 4s": {"electrons_per_atom": 0.5, "centre_eV": -7.14, "lower_mark_eV": -7.9, "upper_mark_eV": -5.0}, "Ga 4p": {"electrons_per_atom": 0.7, "centre_eV": -5.0, "lower_mark_eV": -6.3, "upper_mark_eV": -3.2}, "V 3d": {"electrons_per_atom": 3.0, "centre_eV": -3.75, "lower_mark_eV": -6.0, "upper_mark_eV": -0.1}, "O 2p": {"electrons_per_atom": 5.0, "centre_eV": -3.89, "lower_mark_eV": -6.3, "upper_mark_eV": -2.2}}, "shares_within_0.3_eV_of_the_valence_band_top_percent": {"V 3d": 67, "O 2p": 29, "Ca 3d": 1, "Ga 4p": 1, "Ga 4s": 1, "the rest": 2}, "shares_within_0.3_eV_of_the_conduction_band_bottom_percent": {"V 3d": 72, "O 2p": 23, "Ga 4p": 1, "Ca 3d": 1, "the rest": 3}, "shares_of_the_highest_filled_state_percent": {"V 3d": 64, "O 2p": 32, "Ga 4p": 1, "Ca 3d": 1, "the rest": 2}, "shares_of_the_lowest_empty_state_percent": {"V 3d": 72, "O 2p": 21, "Ca 3d": 2, "Ga 4p": 1, "the rest": 4}}, "structure": {"cell": {"a": 8.958, "b": 10.802, "c": 5.975, "beta": 115.71}, "sites": [["Ca", "4e", 0, 0.1016, 0.25], ["Ga", "8f", 0.1342, 0.4226, 0.1726], ["V", "4e", 0, 0.8031, 0.25], ["O", "8f", 0.1016, 0.2571, 0.0553], ["O", "8f", 0.1206, 0.4402, 0.4748], ["O", "8f", 0.1272, 0.0826, 0.6885]], "relaxed_in": "r²SCAN+U (U = 1 eV on V)", "starting_structure": "a calculated one from the Alexandria database"}, "ground_state": {"method": "r²SCAN+U", "program": "our DFT code", "energy_above_hull_meV_per_atom": 89, "magnetic_order": "antiferromagnetic", "kind_of_order_is_decided_in_this_method": false}, "notes_on_the_results": {"notes": ["The remaining notes are on the crystal's structure and ground state.", "The magnetic order is undecided, since the lowest states are too close to rank with confidence.", "The gap depends on the order: in r²SCAN+U and on the same k-points, another state, with a net moment of 1.0 μB per formula unit, has a gap that is 0.16 eV narrower.", "The electrons with a U may settle in several states, and this is the lowest that a search found in this cell."]}, "run_times": {"this_property": ["Our DFT code, r²SCAN+U single point with density of states, 2 runs (40 atoms, 45 k-points, 350-point k-mesh for the density of states, spin-polarised): 12 to 13 min each on 16 vCPUs (AMD EPYC).", "Of these, the runs added for the analysis of the shells (methods run: r²SCAN+U) used 3.4 vCPU-hours.", "Of these, the runs added for the analysis of the band edges (methods run: r²SCAN+U) used 3.1 vCPU-hours.", "A calculation may also rest on runs that weren't added for it."]}}